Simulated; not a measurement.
{"formula": "NaYAs2O7", "space_group": "C2", "property": "spin–orbit splittings at the band edges", "method": {"name": "r²SCAN with spin–orbit coupling", "program": "dft", "known_error": "In our tests on 11 semiconductors with no atom heavier than tellurium, r²SCAN's split-off energies were typically 5% under the measured ones (in Carrier and Wei, arXiv:cond-mat/0403409), while its gaps are usually too narrow, and its spin splittings have had only one test against measurement (Sakano et al., arXiv:1205.3005)."}, "notes": ["The bands, and so the gap, were made self-consistent with spin–orbit coupling, with no atom moved.", "Coordinates of k are in the reciprocal axes of the conventional cell.", "The remaining notes are on the crystal's structure and ground state.", "The gap in r²SCAN is typically 20 to 30% too narrow, by our tests."], "structure": {"cell": {"a": 7.121, "b": 9.165, "c": 4.966, "beta": 102.15}, "sites": [["Na", "2a", 0, 0, 0], ["Y", "2a", 0, 0.6153, 0], ["As", "4c", 0.2125, 0.2879, 0.4149], ["O", "2b", 0, 0.2235, 0.5], ["O", "4c", 0.1287, 0.7994, 0.2869], ["O", "4c", 0.179, 0.4473, 0.2518], ["O", "4c", 0.2466, 0.6521, 0.79]], "relaxed_in": "r²SCAN", "starting_structure": "a calculated one from the Open Quantum Materials Database"}, "values": {"r²SCAN_gap_without_the_coupling_eV": 4.56, "r²SCAN_gap_with_the_coupling_eV": 4.56, "valence_top_at": "near k = (0.03, 0, 0.47)", "conduction_bottom_at": "Γ", "valence_spin_splitting_meV": 1, "valence_spin_splitting_coefficient_α_eV_Å": "under 0.05", "conduction_spin_splitting_meV": 0, "conduction_spin_splitting_coefficient_α_eV_Å": "under 0.05"}, "ground_state": {"method": "r²SCAN", "program": "dft", "energy_above_hull_meV_per_atom": 18, "magnetic_order": "none"}, "notes_on_the_results": {"notes": ["Without the coupling, neither edge is a threefold level that lies clear of the other bands, so no split-off energy is given.", "Spins at the valence edge: the band's two branches lie within 1 meV of each other. Near the zone-boundary point k = (0, 0, 0.5) they have no splitting that is linear in k, or one with a coefficient under 0.05 eV Å. The fit gives about 0.011, which is too small to be resolved here.", "Spins at the conduction edge: the band's two branches lie within 1 meV of each other. Near Γ they have no splitting that is linear in k, or one with a coefficient under 0.05 eV Å."]}, "run_times": {"this_property": ["r²SCAN+SOC single point with band energies (11 atoms, 60 k-points, with a search for the band edges over many further k-points): 29 s on 16 vCPUs (Intel Xeon)."]}}